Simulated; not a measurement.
{"formula": "BaMnO3", "space_group": "P6_3mc", "property": "the optical frequencies, with the atoms that move in each", "method": {"name": "lattice dynamics at Γ, starting from the crystal as relaxed in BEEF-vdW", "program": "VASP 6.6.1", "run_in": "BEEF-vdW", "as_run": ["VASP calculated the vibrations at Γ from displacements in BEEF-vdW, for the relaxed crystal, in its magnetic order."], "in_general": "The harmonic frequencies at the zone centre of the primitive cell are calculated in the ground state's own method and magnetic order, for a metal or an insulator. They leave out the longitudinal shift, anharmonicity and the rest of the zone, so they can't show that a crystal is stable. Against 15 or more crystals' measurements, r²SCAN's and HSE06's highest frequency was typically 2 or 3% off, more if soft. Our DFT code gives the force constants, or VASP the forces on displaced atoms, from which our own scripts take them. The scripts impose the crystal's symmetry and the acoustic sum rule, and find the modes."}, "notes": ["VASP calculated the vibrations at Γ from displacements in BEEF-vdW, for the relaxed crystal, in its magnetic order."], "structure": {"cell": {"a": 5.785, "c": 4.856}, "sites": [["Ba", "2b", "1/3", "2/3", 0], ["Mn", "2a", 0, 0, 0.2297], ["O", "6c", 0.1485, 0.8515, 0.4788]], "relaxed_in": "BEEF-vdW", "starting_structure": "a calculated one from the Materials Project"}, "values": {"lowest_optical_vibration_at_Γ_in_cm⁻¹": 24, "highest_vibration_at_Γ_without_the_longitudinal_shift_in_cm⁻¹": 634}, "notes_on_the_results": {"notes": ["Optical vibrations at Γ in cm⁻¹, each with the element that has the largest share of its kinetic energy: 24 (43% Ba), 68 (100% Ba), 106 (×2, 100% Ba), 120 (100% O), 122 (×2, 43% Ba), 224 (×2, 99% Mn), 246 (100% O), 320 (×2, 100% O), 339 (52% O), 370 (72% Mn), 374 (×2, 100% O), 374 (×2, 90% O), 387 (×2, 100% O), 500 (×2, 100% O), 526 (100% O), 569 (×2, 60% O), 610 (72% O), 634 (100% O). In a polar crystal these are the transverse frequencies.", "Each element's frequency in cm⁻¹, if one of its atoms moved in every primitive cell, all in step, with the other atoms held, as a root mean square over sites and directions: Ba 83, Mn 330 and O 412. The root mean square of all the frequencies at Γ, with the three acoustic ones as zero, is 353 cm⁻¹."]}, "run_times": {"this_calculation": ["VASP, BEEF-vdW forces in one displaced cell for Γ phonons, 8 runs (10 atoms, 150 k-points, spin-polarised): 2.8 to 7.5 min each on 16 vCPUs (AMD EPYC), summing to 38 min."]}}